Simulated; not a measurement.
{"formula": "ScCr2Al4", "space_group": "I4/mmm", "property": "relaxed structure and formation energy", "method": {"name": "r²SCAN", "program": "dft", "known_error": "On magnetic metals in our tests, it missed measured formation enthalpies by 0.08 eV per atom and volumes by 2% on average. Its competing phases and elements may have used any of our builds. Put on one zero, their energies agreed within 0.13 meV per atom in nine of ten, but about one magnetic run in fifty ended in another state."}, "notes": ["A learned potential took the relaxation's first steps, and DFT finished it. No distortion of lower symmetry was looked for, except any that an order of spins or orbitals brings, so the crystal may be unstable against one.", "The hull is built from a list of measured and predicted phases of these elements, in the same method. Most of those were relaxed by a learned potential and then loosely by DFT, which in a few left the potential's cell as it was.", "In our tests the cohesive energies of 22 transition metals missed by 0.4 eV per atom on average, and a compound carries its elements' errors in proportion.", "The states at the Fermi level are averaged over about 0.1 eV.", "Our list of phases has no other structure of this formula, so none was compared.", "r²SCAN puts the magnetic metals Cr, Fe and Co too low in energy beside many of their compounds, so one that has been made can seem unstable, most of all where that element is among its competing phases. In our tests, the formation energies of CoSb, Co₂P, Zr₂Co, HfCo₂, FeGe, FeSi and Cr₃Si lay about 0.1 to 0.2 eV per atom above measured ones, but those of Pt's alloys with Cr or Fe (CrPt₃, FePt, FePt₃ and Fe₃Pt) lay about as far below.", "r²SCAN can give a metal moments that are too large, or that the real one lacks, and can choose the wrong order."], "values": {"formation_energy_eV_per_atom": -0.295, "energy_above_hull_meV_per_atom": 65, "cohesive_energy_eV_per_atom": 3.92, "band_gap_eV": 0.0, "states_at_fermi_level_per_eV_per_atom": 0.41, "unenhanced_sommerfeld_coefficient_mJ_per_K2_per_mol_of_atoms": 0.98, "density_g_per_cm3": 3.8, "volume_Å3_per_atom": 16.05, "magnetic_order": "ferrimagnetic", "kind_of_order_is_decided_in_this_method": true, "net_moment_μB_per_formula_unit": 0.13, "dimensions_of_bonding": 3, "is_polar": false, "nearest_neighbours_Å": {"Cr–Cr": 2.55, "Al–Al": 2.61, "Sc–Al": 2.85}, "neighbours": {"Sc": "12 Al (4 at 2.85 and 8 at 3.14 Å)", "Cr": "2 Cr at 2.55 Å and 8 Al at 2.72 Å", "Al": "4 Al (2 at 2.61 and 2 at 2.74 Å), 4 Cr at 2.72 Å and 3 Sc (1 at 2.85 and 2 at 3.14 Å)"}, "shortest_distances_of_other_pairs_Å": {"Sc–Cr": 3.56}, "lowest_mixture_of_other_formulas": [{"formula": "CrAl", "space_group": "Pm-3m", "share_of_atoms": 0.571, "formation_energy_eV_per_atom": -0.232, "structure_is_by_analogy": true}, {"formula": "ScAl2", "space_group": "Fd-3m", "share_of_atoms": 0.429, "formation_energy_eV_per_atom": -0.53, "structure_is_from": "the Materials Project"}], "energy_above_that_mixture_meV_per_atom": 65}, "structure": {"cell": {"a": 6.64, "c": 5.097}, "sites": [["Sc", "2a", 0, 0, 0], ["Cr", "4d", 0, 0.5, 0.25], ["Al", "8h", 0.3038, 0.3038, 0]], "relaxed_in": "r²SCAN", "before_relaxation": {"source": "a calculated one from the Alexandria database", "space_group": "I4/mmm", "cell": {"a": 6.488, "c": 5.038}, "sites": [["Sc", "2a", 0, 0, 0], ["Cr", "4d", 0, 0.5, 0.25], ["Al", "8h", 0.3019, 0.3019, 0]]}}, "notes_on_the_results": {"notes": ["The formation energy is relative to hcp Sc (ferromagnetic in r²SCAN, unlike the real metal; the moments lower that metal by about 40 meV per Sc atom), antiferromagnetic bcc Cr and fcc Al."]}, "run_times": {"relaxation_and_ground_state": ["The learned potential PET-OMat, first guess at the structure, which DFT may not use (7 atoms): 9 s on 4 vCPUs (Intel Xeon).", "r²SCAN single point, 12 runs: from 7 s (7 atoms, 96 k-points, spin-polarised) to 31 s (14 atoms, 256 k-points, spin-polarised, light settings) on 4 vCPUs (AMD EPYC), summing to 3.4 min.", "r²SCAN single point, 15 runs (spin-polarised): from 8 s (14 atoms, 256 k-points, light settings) to 24 s (28 atoms, 128 k-points, light settings) on 16 vCPUs (AMD EPYC), summing to 3.5 min.", "r²SCAN relaxation, 8 runs (spin-polarised): from 8 s (7 atoms, 320 k-points, 5 steps) to 38 s (28 atoms, 80 k-points, 7 steps) on 16 vCPUs (AMD EPYC), summing to 3.0 min.", "r²SCAN single point, 2 runs (7 atoms, spin-polarised, light settings): 18 s (360 k-points) and 20 s (8×8×8 k-mesh) on 4 vCPUs (AMD EPYC).", "r²SCAN single point with band energies (14 atoms, 384 k-points, bands at 118 k-points, spin-polarised): 24 s on 16 vCPUs (AMD EPYC).", "Together these used 2.1 vCPU-hours."]}}